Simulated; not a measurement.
{"formula": "RbKC2", "space_group": "Pnma", "property": "refractive index and optical absorption", "method": {"name": "r²SCAN by independent particles, moved to HSE06's gap, without excitons, local fields, phonons or spin–orbit coupling", "program": "dft", "known_error": "In our tests on 54 crystals with direct gaps over 1.2 eV, it missed the refractive index measured below the gap by 3% on average, while Abbe numbers were about a quarter too high, and absorption near the edge was often only half the measured."}, "notes": ["Local fields, which are strong in a molecule or a molecular ion, would lower the index most along its bonds, and can halve the birefringence.", "Coordinates of k are in the reciprocal axes of the conventional cell.", "The remaining notes are on the crystal's structure and ground state.", "The gap in r²SCAN is typically 20 to 30% too narrow, by our tests."], "structure": {"cell": {"a": 7.84, "b": 5.776, "c": 8.954}, "sites": [["Rb", "4c", 0.0257, 0.25, 0.1787], ["K", "4c", 0.1393, 0.25, 0.5902], ["C", "8d", 0.2367, 0.6411, 0.3967]], "relaxed_in": "r²SCAN", "starting_structure": "a calculated one from the Materials Cloud three-dimensional crystals database, as copied in the data set Massive Atomic Diversity"}, "values": {"refractive_index_at_long_wavelengths": 1.65, "electronic_permittivity": 2.72, "refractive_index_at_589_nm": 1.68, "refractive_index_at_589_nm_by_polarisation": {"along a": 1.61, "along b": 1.8, "along c": 1.62}, "birefringence_at_long_wavelengths": 0.17, "birefringence_at_589_nm": 0.19, "abbe_number": 29, "onset_of_direct_absorption_at_1_per_μm_eV": 5.17, "onset_above_band_gap_eV": 0.14, "onset_of_direct_absorption_at_10_per_μm_eV": 5.89, "direct_absorption_at_589_nm_per_μm": 0, "efficiency_of_an_ideal_solar_cell_0.5_μm_thick_by_direct_absorption_percent": 0.0}, "ground_state": {"method": "r²SCAN", "program": "dft", "energy_above_hull_meV_per_atom": 186, "magnetic_order": "none"}, "notes_on_the_results": {"notes": ["Every transition is moved up by 0.91 eV, which makes the least direct gap 5.06 eV, as in HSE06. The band gap in HSE06 is 5.03 eV, and without phonons nothing is absorbed between the two.", "The transition across r²SCAN's least direct gap, at a point near k = (0, 0.48, 0.34), is weak: its Kane energy 2|p|²/m is 0.06 eV, as a mean over polarisations (0.07 along a, 0.07 along b and 0.03 along c). Several states lie at each end, and the Kane energy is summed over those at one end. The first transition at that point whose mean Kane energy is 1 eV or more lies 0.83 eV higher.", "The polarisations' onsets lie close together: their spread, from where one reaches 1 per μm to where all do, is 0.03 eV.", "Up to 12 eV, the mean ε₂, smoothed by 0.1 eV, has peaks of 5.3 at 6.8 eV and 3.5 at 8.4 eV.", "The onsets share the error of HSE06's gap. In our tests on crystals other than halides to which it gave 4 to 6 eV, HSE06 missed 14 measured band gaps by 0.4 eV on average, nearly always too narrow, and 28 edges of absorption by as much, either way."]}, "run_times": {"this_property": ["HSE06 single point with band energies (16 atoms, 16 k-points, bands at 3 k-points): 10 s on 16 vCPUs (AMD EPYC).", "r²SCAN single point with independent-particle optics (16 atoms, 54 k-points, 126 bands, k·p interpolation between the k-points): 47 s on 4 vCPUs (AMD EPYC).", "r²SCAN single point with independent-particle optics (16 atoms, 54 k-points, 1 k-point for the optics, 37 empty bands): 19 s on 4 vCPUs (AMD EPYC).", "Together these used 7.1 vCPU-minutes."]}}